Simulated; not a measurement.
{"formula": "SrNiAl4Si2", "space_group": "P4/mmm", "property": "relaxed structure and formation energy", "method": {"name": "r²SCAN", "program": "dft", "known_error": "On alloys and other crystals with few anions or none in our tests, it missed measured formation enthalpies by 0.05 eV per atom and volumes by 1.5% on average. Its competing phases and elements may have used any of our builds. Put on one zero, their energies agreed within 0.13 meV per atom in nine of ten, but about one magnetic run in fifty ended in another state."}, "notes": ["A learned potential took the relaxation's first steps, and DFT finished it. No distortion of lower symmetry was looked for, except any that an order of spins or orbitals brings, so the crystal may be unstable against one.", "The hull is built from a list of measured and predicted phases of these elements, in the same method. Most of those were relaxed by a learned potential and then loosely by DFT, which in a few left the potential's cell as it was.", "In our tests the cohesive energies of 22 transition metals missed by 0.4 eV per atom on average, and a compound carries its elements' errors in proportion.", "The states at the Fermi level are averaged over about 0.1 eV.", "The formation energy is relative to fcc Sr (ferromagnetic in r²SCAN, unlike the real metal; the moments lower that metal by about 8 meV per Sr atom), ferromagnetic fcc Ni, fcc Al and diamond Si.", "Our list of phases has no other structure of this formula, so none was compared."], "values": {"formation_energy_eV_per_atom": -0.419, "energy_above_hull_meV_per_atom": 6, "cohesive_energy_eV_per_atom": 4.19, "band_gap_eV": 0.0, "states_at_fermi_level_per_eV_per_atom": 0.21, "unenhanced_sommerfeld_coefficient_mJ_per_K2_per_mol_of_atoms": 0.5, "density_g_per_cm3": 3.65, "volume_Å3_per_atom": 17.65, "magnetic_order": "none", "dimensions_of_bonding": 3, "is_polar": false, "nearest_neighbours_Å": {"Si–Si": 2.39, "Ni–Al": 2.46, "Sr–Si": 3.18}, "neighbours": {"Sr": "8 Si at 3.18 Å and 8 Al at 3.45 Å", "Ni": "8 Al at 2.46 Å [cube]", "Al": "2 Ni at 2.46 Å, 2 Si at 2.60 Å, 5 Al (1 at 2.62 and 4 at 2.95 Å) and 2 Sr at 3.45 Å", "Si": "1 Si at 2.39 Å, 4 Al at 2.60 Å and 4 Sr at 3.18 Å"}, "lowest_mixture_of_other_formulas": [{"formula": "SrAl2Si2", "space_group": "P-3m1", "share_of_atoms": 0.625, "formation_energy_eV_per_atom": -0.357, "structure_is_from": "the Materials Project"}, {"formula": "Ni2Al3", "space_group": "P-3m1", "share_of_atoms": 0.208, "formation_energy_eV_per_atom": -0.64, "structure_is_from": "the Materials Project"}, {"formula": "NiAl3", "space_group": "Pnma", "share_of_atoms": 0.167, "formation_energy_eV_per_atom": -0.412, "structure_is_from": "the Materials Project"}], "energy_above_that_mixture_meV_per_atom": 6}, "structure": {"cell": {"a": 4.17, "c": 8.121}, "sites": [["Sr", "1a", 0, 0, 0], ["Ni", "1b", 0, 0, 0.5], ["Al", "4i", 0, 0.5, 0.3387], ["Si", "2h", 0.5, 0.5, 0.1474]], "relaxed_in": "r²SCAN", "before_relaxation": {"source": "a calculated one, made by putting other elements into a structure from the Materials Project or the Crystallography Open Database and relaxing it with the learned potential PET-OMat", "space_group": "P4/mmm", "cell": {"a": 4.173, "c": 8.302}, "sites": [["Sr", "1a", 0, 0, 0], ["Ni", "1b", 0, 0, 0.5], ["Al", "4i", 0, 0.5, 0.3397], ["Si", "2h", 0.5, 0.5, 0.15]]}}, "notes_on_the_results": {"notes": ["No moments survive from a start with parallel spins.", "Its electrons could fill whole bands, but these overlap the next by at least 0.82 eV."]}, "run_times": {"relaxation_and_ground_state": ["r²SCAN single point, 4 runs (8 atoms): from 7 s (576 k-points) to 9 s (216 k-points, spin-polarised, light settings) on 4 vCPUs (AMD EPYC), summing to 32 s.", "r²SCAN relaxation (8 atoms, 294 k-points, 6 steps): 19 s on 4 vCPUs (AMD EPYC).", "r²SCAN relaxation (8 atoms, 576 k-points, 5 steps): 8 s on 16 vCPUs (AMD EPYC).", "r²SCAN single point with band energies (8 atoms, 294 k-points, bands at 160 k-points): 11 s on 4 vCPUs (AMD EPYC).", "Together these used 6.3 vCPU-minutes."]}}